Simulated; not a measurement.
{"formula": "Cs3Pr2PmS6", "space_group": "C2/m", "property": "point defect", "of": {"defect": "interstitial H"}, "method": {"name": "HSE06 supercell at one k-point, with the atoms held where r²SCAN+rVV10 left them after a search in PBEsol, and corrected for its size", "program": "VASP 6.6.1, with our DFT code for the band gap and the permittivities, and pydefect 0.10.1 for the correction", "known_error": "Hydrogen's levels were 0.09 eV from measured ones on average in eight semiconductors, though in wide gaps it came out deep where a shallow state is also seen."}, "notes": ["Charges from +1 to −1 were calculated, in a supercell of 48 atoms whose images lie 11.9 Å apart. There, at one mean-value k-point, away from Γ, VASP relaxed twelve defect structures with PBEsol, and then, with r²SCAN+rVV10, the best at each charge that the defect held. A relaxation stops, often at its first step in the second functional, once it is predicted to gain under 4 meV more in the first or 8 meV in the second, and that gain is counted. One that runs out of steps may have up to 50 meV left. The size correction (after Kumagai and Oba) uses a static permittivity of 8.7 to 14.4 by axis.", "Only its likeliest places were calculated, so a lower one may have been missed. Only the nearest neighbours are listed, so longer bonds may be left out.", "The remaining notes are on the crystal's structure and ground state.", "Pr and Pm are calculated as trivalent, with their 4f electrons held in the core, so those moments and levels are left out. Their PAW files are pslibrary's, regenerated with an added f projector that was set by agreement with VASP.", "The gap in r²SCAN+rVV10 is usually too narrow, but the 4f levels that are left out, above all Pr's and Tb's, can really lie inside a wide gap, and make the real one narrower still."], "caution": "Some of these results are doubtful; see the notes after them.", "values": {"host_band_gap_eV": 3.0, "stable_charges": [1, -1], "transition_levels": [{"charges": "+1/-1", "above_valence_band_eV": 2.14, "below_conduction_band_eV": 0.87}]}, "structure": {"cell": {"a": 7.309, "b": 12.66, "c": 8.42, "beta": 106.81}, "sites": [["Cs", "2a", 0, 0, 0], ["Cs", "4g", 0, 0.3327, 0], ["Pr", "4h", 0, 0.1667, 0.5], ["Pm", "2d", 0, 0.5, 0.5], ["S", "4i", 0.2336, 0, 0.6893], ["S", "8j", 0.2278, 0.3352, 0.6891]], "relaxed_in": "r²SCAN+rVV10", "starting_structure": "a calculated one from the Alexandria database"}, "ground_state": {"method": "r²SCAN+rVV10", "program": "our DFT code", "energy_above_hull_meV_per_atom": 3, "magnetic_order_without_4f_moments": "none"}, "notes_on_the_results": {"notes": ["VASP then ran HSE06 on four of the defect's structures and on the perfect cell, with the atoms held. Those are the states that were stable in r²SCAN or might become so, and the hybrid hasn't tested any other charge. The valence-band top is the perfect cell's highest level, moved by r²SCAN's step from its k-point to the true top, and the gap of 3.0 eV is HSE06's by our DFT code. The 4f electrons of Pr and Pm are held in the core, so any band edge, level or trapping that they would bring is left out.", "As the Fermi level rises through the gap, the defect's charge goes from +1 to −1. (+1/−1) lies 2.14 eV above the valence-band top and 0.87 eV below the conduction-band bottom. It takes more than one electron at once (negative U), and there the charge 0 lies 0.82 eV higher by a hydrogen-like estimate.", "Counting from the valence-band top, the study from r²SCAN+rVV10's energies, in the same gap, has (+1/−1) at 2.07 eV.", "At a charge of +1, it has 1 S at 1.37 Å. At a charge of −1, it has 1 Pr at 2.20 Å and 3 Cs at 2.76 Å.", "HSE06 often makes so wide a gap too narrow, by a few tenths of an eV or, in the widest, by over 2 eV, so levels may lie further from one edge or both than is given, and one just inside the true gap may be missed."]}, "run_times": {"this_property": ["Our DFT code, r²SCAN single point, 2 runs (12 atoms): 15 s (30 k-points) and 28 s (100 k-points) on 4 vCPUs (Intel Xeon).", "Our DFT code, r²SCAN single point with band energies, 2 runs (12 atoms, 30 k-points): 12 s (bands at 77 k-points) and 14 s (bands at 51 k-points) on 16 vCPUs (Intel Xeon).", "Our DFT code, r²SCAN single point with band energies, 2 runs (12 atoms): 18 s (48 k-points, bands at 4 k-points) and 29 s (30 k-points, bands at 36 k-points) on 4 vCPUs (Intel Xeon).", "Our DFT code, HSE06 single point with band energies (12 atoms, 30 k-points, bands at 5 k-points): 2.4 min on 16 vCPUs (AMD EPYC).", "Our DFT code, r²SCAN DFPT Γ-point phonons, permittivity and Born charges with their ground state (12 atoms, 45 k-points, 288-point k-mesh for the field's response in a reduced basis, 336-point k-mesh for the sum of the electric susceptibility): 4.1 min on 16 vCPUs (AMD EPYC).", "pydefect, finite-size charge corrections, 19 runs: 1 to 2 s each on 4 vCPUs (AMD EPYC), summing to 31 s.", "Its runs, timed or not, include those on the perfect crystal, and the semilocal search for the defect's structures."]}}